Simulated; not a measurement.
{"formula": "BaTeO4", "space_group": "P2_1/c", "property": "Seebeck coefficient against doping and temperature", "of": {"carriers": "holes"}, "method": {"name": "Boltzmann equation at a constant relaxation time, on HSE06's bands with spin–orbit coupling, as our own script fitted them to its levels and r²SCAN's", "program": "The DFT code and BoltzTraP2 26.3.1", "known_error": "In our only tests with gaps over 1 eV in r²SCAN, on three oxides and TiCoSb, whose gaps reach 2.2 eV, it fell short of all 14 measured coefficients, typically by a third. Our checks add no k-points between the lines that a note describes, so a value can occasionally be off by several times what they show, above all where many bands cross near an edge, as in a supercell."}, "notes": ["Each mass is that of one parabolic band with as many holes and the same conductivity or Seebeck coefficient.", "The values without an axis are for grains of all orientations side by side. In so low a symmetry the axes are the conductivity's principal ones, which are found anew at each doping and temperature.", "While one sign of carrier conducts, the coefficient depends on how the relaxation time changes with energy, and not on its length. The second set of values has scattering in proportion to the density of states, which in doped crystals missed measurements by more, nearly always falling short, and sometimes had the wrong sign.", "Doping only moves the Fermi level in the static crystal's bands, which is crude at 10²¹ per cm³. Phonon drag and polarons are left out, and whether the crystal can be so doped or so heated isn't calculated.", "The remaining notes are on the crystal's structure and ground state.", "The gap in r²SCAN is typically 20 to 30% too narrow, by our tests."], "caution": "Some of these results are doubtful; see the notes after them.", "structure": {"cell": {"a": 5.957, "b": 5.045, "c": 14.485, "beta": 110.81}, "sites": [["Ba", "4e", 0.1523, 0.1885, 0.1619], ["Te", "4e", 0.4163, 0.2492, 0.4329], ["O", "4e", 0.1089, 0.1438, 0.3529], ["O", "4e", 0.286, 0.5687, 0.4744], ["O", "4e", 0.3912, 0.0746, 0.5537], ["O", "4e", 0.4911, 0.1303, 0.827]], "relaxed_in": "r²SCAN", "starting_structure": "a measured one from the Crystallography Open Database"}, "values": {"net_doping_per_cm3": [1e+18, 1e+19, 1e+20, 1e+21], "seebeck_coefficient_microvolt_per_K": {"300 K": [631, 434, 250, 126], "600 K": [768, 570, 375, 195], "900 K": [815, 616, 418, 224]}, "seebeck_coefficient_with_scattering_by_density_of_states_microvolt_per_K": {"300 K": [537, 340, 153, 32], "600 K": [662, 464, 270, 106], "900 K": [735, 537, 340, 158]}, "seebeck_coefficient_by_axis_microvolt_per_K": {"best conducting": {"300 K": [631, 434, 252, 138], "600 K": [778, 580, 385, 204], "900 K": [821, 622, 425, 229]}, "second": {"300 K": [644, 448, 265, 138], "600 K": [783, 585, 389, 206], "900 K": [824, 626, 428, 232]}, "third": {"300 K": [612, 414, 221, 47], "600 K": [690, 492, 294, 103], "900 K": [737, 539, 341, 146]}}, "conductivity_over_relaxation_time_1e18_per_ohm_m_s": {"300 K": [0.01, 0.1, 0.98, 7.7], "600 K": [0.0073, 0.073, 0.72, 6.5], "900 K": [0.0057, 0.057, 0.56, 5.3]}, "conductivity_over_relaxation_time_by_axis_1e18_per_ohm_m_s": {"best conducting": {"300 K": [0.016, 0.15, 1.5, 12], "600 K": [0.012, 0.12, 1.1, 11], "900 K": [0.0093, 0.093, 0.93, 8.8]}, "second": {"300 K": [0.0094, 0.094, 0.91, 8.0], "600 K": [0.0076, 0.076, 0.75, 7.0], "900 K": [0.0062, 0.062, 0.62, 5.9]}, "third": {"300 K": [0.0061, 0.061, 0.57, 2.9], "600 K": [0.0029, 0.028, 0.27, 1.8], "900 K": [0.0015, 0.015, 0.15, 1.1]}}, "fermi_level_below_the_valence_band_top_eV": {"300 K": [-0.12, -0.06, 0.0, 0.1], "600 K": [-0.32, -0.2, -0.08, 0.05], "900 K": [-0.55, -0.37, -0.19, 0.0]}, "conductivity_mass_in_electron_masses": {"300 K": [2.7, 2.7, 2.9, 3.7], "600 K": [3.8, 3.8, 3.9, 4.4], "900 K": [5.0, 5.0, 5.0, 5.4]}, "seebeck_mass_in_electron_masses": {"300 K": [2.9, 2.9, 3.2, 4.8], "600 K": [4.2, 4.2, 4.3, 4.6], "900 K": [4.0, 4.0, 4.0, 3.9]}, "highest_power_factor_over_relaxation_time_1e10_W_per_m_K2_s": {"300 K": 12, "600 K": 25, "900 K": 26}, "doping_at_that_power_factor_per_cm3": {"300 K": 1e+21, "600 K": 1e+21, "900 K": 1e+21}, "seebeck_coefficient_at_that_power_factor_microvolt_per_K": {"300 K": 126, "600 K": 195, "900 K": 224}, "gap_of_these_bands_eV": 4.23}, "ground_state": {"method": "r²SCAN", "program": "dft", "energy_above_hull_meV_per_atom": 0, "magnetic_order": "none"}, "notes_on_the_results": {"notes": ["The bands are r²SCAN's, corrected by a fit to HSE06's own levels at 36 k-points. Near the edges the fit misses a point that is left out of it by about 2 meV, on average.", "The bands have a gap of 4.23 eV, against a gap of 3.11 eV in r²SCAN with spin–orbit coupling.", "The sums count the calculated bands' states within 1.2 eV of the band edges, with BoltzTraP2's limit on the Fermi function's argument (fd._FD_XMAX) set to 60. For the second set, our script finds the mean squared velocity at each energy in bins of 0.005 meV, on up to eight randomly shifted k-meshes.", "BoltzTraP2 interpolated the bands from 737 k-points that symmetry leaves distinct, and misses further points near the edges by about 1 meV. The crystal's lattice planes lie up to 13.5 Å apart, so each k-point near a band edge was put on a line of 16 across the zone, at right angles to those planes. As a check, the sums were repeated with lines of half as many, and with a Fourier series that is smoother from one line to the next, each time with other random shifts. That changes the given tables of Seebeck coefficients and conductivities by 2% or less, with a coefficient's size taken as at least 86 μV/K and at most 500.", "The highest power factor is sought among the dopings of 10¹⁷ to 10²¹ per cm³ that give the coefficient the carriers' own sign, and leave the Fermi level within 0.5 eV of the gap. At 300, 600 and 900 K it is still rising at one of those limits."]}, "run_times": {"this_property": ["r²SCAN+SOC single point with band energies, 7 runs (24 atoms, 24 k-points): from 16 s (bands at 5 k-points) to 51 s (bands at 40 k-points) on 16 vCPUs (AMD EPYC), summing to 3.8 min.", "Gaussian-process model of a hybrid's correction to the bands, 3 runs: 1 to 2 s each on 4 vCPUs (Intel Xeon), summing to 4 s.", "HSE06+SOC single point with band energies, 4 runs (24 atoms, 12 k-points, light settings): from 76 s (bands at 6 k-points) to 86 s (bands at 9 k-points) on 32 vCPUs (AMD EPYC), summing to 5.4 min.", "r²SCAN+SOC single point with band energies, 8 runs (24 atoms, 24 k-points): from 50 s to 3.7 min (both of those: bands at 74 k-points) on 16 vCPUs, summing to 14 min.", "BoltzTraP2, band interpolation and Boltzmann transport, 3 runs (24 atoms, 19 bands): from 17 s (373 irreducible k-points) to 30 s (737 irreducible k-points) on 4 vCPUs (AMD EPYC), summing to 75 s.", "Together these used 7.8 vCPU-hours."]}}